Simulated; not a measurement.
{"formula": "CaTh(BO3)2", "space_group": "R-3", "property": "effective masses", "method": {"name": "r²SCAN without spin–orbit coupling or phonons, as the bare bands' conductivity masses, averaged over each edge's carriers at 300 K", "program": "The DFT code and BoltzTraP2 26.3.1"}, "notes": ["A carrier's mass is the harmonic mean over directions.", "The distance to the next band is the least at one k-point, among the states within 0.1 eV of the edge.", "In reality an actinide's 5f bands are much changed by spin–orbit coupling and by correlation, which are left out, so the figures for any edge that is made of them are only a rough guide.", "The remaining notes are on the crystal's structure and ground state.", "The gap in r²SCAN is typically 20 to 30% too narrow, by our tests."], "caution": "Some of these results are doubtful; see the notes after them.", "values": {"electron_mass_mₑ": 2.6, "electron_masses_by_direction_mₑ": {"in the ab plane": 3.1, "along c": 2.1}, "electron_density_of_states_mass_mₑ": 2.7, "effective_density_of_conduction_states_at_300_K_per_cm3": 1.1e+20, "conduction_bottom_at": "Γ", "distance_to_the_next_conduction_band_eV": 0.28, "hole_mass_mₑ": 5.0, "hole_masses_by_direction_mₑ": {"in the ab plane": 4.8, "along c": 5.3}, "hole_density_of_states_mass_mₑ": 9.0, "effective_density_of_valence_states_at_300_K_per_cm3": 6.7e+20, "valence_top_at": "Γ", "distance_to_the_next_valence_band_eV": 0.13}, "structure": {"cell": {"a": 5.067, "c": 17.219}, "sites": [["Ca", "3a", 0, 0, 0], ["Th", "3b", 0, 0, 0.5], ["B", "6c", 0, 0, 0.25], ["O", "18f", 0.0012, 0.2726, 0.2488]], "relaxed_in": "r²SCAN", "starting_structure": "a calculated one from the Alexandria database"}, "ground_state": {"method": "r²SCAN", "program": "dft", "energy_above_hull_meV_per_atom": 54, "magnetic_order": "none"}, "notes_on_the_results": {"on_the_method": {"known_error": "We have no test on bands as narrow as its holes', whose masses depend strongly on the functional, and whose real carriers often hop as small polarons."}}, "run_times": {"this_property": ["r²SCAN single point with band energies, 2 runs (10 atoms, 81 k-points): 8 s (bands at 41 k-points) and 11 s (bands at 78 k-points) on 4 vCPUs (Intel Xeon).", "r²SCAN single point with band energies, 3 runs (10 atoms, 81 k-points): from 5 s (bands at 320 k-points) to 14 s (bands at 290 k-points) on 16 vCPUs, summing to 26 s.", "BoltzTraP2, band interpolation and Boltzmann transport (10 atoms, 6 bands, 385 irreducible k-points): 12 s on 4 vCPUs (AMD EPYC).", "Together these used 9.0 vCPU-minutes."]}}